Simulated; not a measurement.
{"series": "Wet etching by HCl, with 3 further water molecules: Si–H, with H or SiH₃ on the centre", "what_changes": "the number of SiH₃ groups on the centre", "about": "These values are gathered from the members' own records, and the series may have further members that aren't given here. A pair of members is compared in the methods that have both. The methods disagree on it if two put it in opposite orders, each by more than any stated margin, and it's otherwise too close to tell if one is within that margin. Signs are counted likewise. A percentage is null where the mean size is within the margin. Agreement between methods doesn't show that they're right.", "quantities": [{"quantity": "the free-energy barrier at 25 °C, in kJ/mol, as the largest rise from the separate reactants, their complex or an intermediate", "methods_and_checks": ["Each cluster is a free molecule, whose name gives the bond that breaks after a dash, or as atoms 1 and 2 of its SMILES, and one step's rate isn't a film's etch rate. The functionals' values are def2-TZVPD single points by PySCF 2.15.1, in SMD water unless another continuum is named, on B3LYP-D4's structures, which a learned potential proposed, and with B3LYP-D4's vibrations. Any CCSD(T) is Psi4 1.11's DLPNO, with MP2's correction to the basis limit and ωB97M-V's solvation. The separate reactants are the cluster alone, and the etchant with its waters, each at 1 mol/L but for water, which is pure. Every method's barrier is along the path whose top is the lowest found by ωB97M-V, though it may start from a minimum beside that path, and every method's highest free energy is on that same path, which needn't be the lowest by the other methods. These calculations missed their check against measurements. ωB97M-V's barriers are 13 kJ/mol (17%) off on average for molecules in water, and order 49 of 53 clearly different pairs rightly, but its differences are about as far off as the measured ones are large. Against films' etch rates it's 27 kJ/mol (30%) off for Si, Ge and their compounds, and 44 (54%) too low for metals' oxides. It orders only 24 of 35 clear pairs of films rightly, and wrongly makes nitride faster than silica in dilute HF, and Ge slower than Si in H₂O₂.", "The etchant's parts start together, and the cost of bringing them together from a dilute bath is left out."], "members": [{"member": "SiH(SiH₃)₂–H", "note": "Direct. Its zero leaves out the coming together of Cl⁻ and H₃O⁺ from a dilute bath, whose free energy is +22 kJ/mol by ωB97M-V at 1 mol/L, from three waters round each.", "ωB97M-V": 106.0, "PBE0-D3(BJ)": 101.0, "r²SCAN-D4": 97.8, "LC-ωPBE-D3(BJ)": 105.3, "CCSD(T)": 112.2, "ωB97M-V in C-PCM": 107.8}, {"member": "Si(SiH₃)₃–H", "note": "Direct. Its zero leaves out the coming together of Cl⁻ and H₃O⁺ from a dilute bath, whose free energy is +22 kJ/mol by ωB97M-V at 1 mol/L, from three waters round each.", "ωB97M-V": 101.6, "PBE0-D3(BJ)": 97.3, "r²SCAN-D4": 96.0, "LC-ωPBE-D3(BJ)": 101.8, "CCSD(T)": 107.1, "ωB97M-V in C-PCM": 106.7}], "agreement": {"margin": 4.0, "all methods": {"on_each_member's_sign": {"agree": 2, "disagree": 0}, "on_each_pair's_order": {"agree": 0, "disagree": 0, "too_close_to_tell": 1}}, "PBE0-D3(BJ) against ωB97M-V": {"on_each_member's_sign": {"agree": 2, "disagree": 0}, "on_each_pair's_order": {"agree": 0, "disagree": 0, "too_close_to_tell": 1}, "mean_difference": -4.65, "mean_absolute_difference_as_percent_of_the_mean_size": 4.5, "mean_absolute_difference_in_changes_between_members_as_percent_of_their_mean_size": 15.9}, "r²SCAN-D4 against ωB97M-V": {"on_each_member's_sign": {"agree": 2, "disagree": 0}, "on_each_pair's_order": {"agree": 0, "disagree": 0, "too_close_to_tell": 1}, "mean_difference": -6.9, "mean_absolute_difference_as_percent_of_the_mean_size": 6.6, "mean_absolute_difference_in_changes_between_members_as_percent_of_their_mean_size": 59.1}, "LC-ωPBE-D3(BJ) against ωB97M-V": {"on_each_member's_sign": {"agree": 2, "disagree": 0}, "on_each_pair's_order": {"agree": 0, "disagree": 0, "too_close_to_tell": 1}, "mean_difference": -0.25, "mean_absolute_difference_as_percent_of_the_mean_size": 0.4, "mean_absolute_difference_in_changes_between_members_as_percent_of_their_mean_size": 20.5}, "CCSD(T) against ωB97M-V": {"on_each_member's_sign": {"agree": 2, "disagree": 0}, "on_each_pair's_order": {"agree": 1, "disagree": 0}, "mean_difference": 5.85, "mean_absolute_difference_as_percent_of_the_mean_size": 5.6, "mean_absolute_difference_in_changes_between_members_as_percent_of_their_mean_size": 15.9}, "ωB97M-V in C-PCM against ωB97M-V": {"on_each_member's_sign": {"agree": 2, "disagree": 0}, "on_each_pair's_order": {"agree": 0, "disagree": 0, "too_close_to_tell": 1}, "mean_difference": 3.45, "mean_absolute_difference_as_percent_of_the_mean_size": 3.3, "mean_absolute_difference_in_changes_between_members_as_percent_of_their_mean_size": 75.0}}}, {"quantity": "the path's highest free energy above the separate reactants at 25 °C, in kJ/mol", "methods_and_checks": ["Each cluster is a free molecule, whose name gives the bond that breaks after a dash, or as atoms 1 and 2 of its SMILES, and one step's rate isn't a film's etch rate. The functionals' values are def2-TZVPD single points by PySCF 2.15.1, in SMD water unless another continuum is named, on B3LYP-D4's structures, which a learned potential proposed, and with B3LYP-D4's vibrations. Any CCSD(T) is Psi4 1.11's DLPNO, with MP2's correction to the basis limit and ωB97M-V's solvation. The separate reactants are the cluster alone, and the etchant with its waters, each at 1 mol/L but for water, which is pure. Every method's barrier is along the path whose top is the lowest found by ωB97M-V, though it may start from a minimum beside that path, and every method's highest free energy is on that same path, which needn't be the lowest by the other methods. These calculations missed their check against measurements. ωB97M-V's barriers are 13 kJ/mol (17%) off on average for molecules in water, and order 49 of 53 clearly different pairs rightly, but its differences are about as far off as the measured ones are large. Against films' etch rates it's 27 kJ/mol (30%) off for Si, Ge and their compounds, and 44 (54%) too low for metals' oxides. It orders only 24 of 35 clear pairs of films rightly, and wrongly makes nitride faster than silica in dilute HF, and Ge slower than Si in H₂O₂.", "The etchant's parts start together, and the cost of bringing them together from a dilute bath is left out."], "members": [{"member": "SiH(SiH₃)₂–H", "ωB97M-V": 106.0, "PBE0-D3(BJ)": 101.0, "r²SCAN-D4": 97.8, "LC-ωPBE-D3(BJ)": 105.3, "CCSD(T)": 112.2, "ωB97M-V in C-PCM": 107.8}, {"member": "Si(SiH₃)₃–H", "ωB97M-V": 101.6, "PBE0-D3(BJ)": 97.3, "r²SCAN-D4": 96.0, "LC-ωPBE-D3(BJ)": 101.8, "CCSD(T)": 107.1, "ωB97M-V in C-PCM": 106.7}], "agreement": {"margin": 4.0, "all methods": {"on_each_member's_sign": {"agree": 2, "disagree": 0}, "on_each_pair's_order": {"agree": 0, "disagree": 0, "too_close_to_tell": 1}}, "PBE0-D3(BJ) against ωB97M-V": {"on_each_member's_sign": {"agree": 2, "disagree": 0}, "on_each_pair's_order": {"agree": 0, "disagree": 0, "too_close_to_tell": 1}, "mean_difference": -4.65, "mean_absolute_difference_as_percent_of_the_mean_size": 4.5, "mean_absolute_difference_in_changes_between_members_as_percent_of_their_mean_size": 15.9}, "r²SCAN-D4 against ωB97M-V": {"on_each_member's_sign": {"agree": 2, "disagree": 0}, "on_each_pair's_order": {"agree": 0, "disagree": 0, "too_close_to_tell": 1}, "mean_difference": -6.9, "mean_absolute_difference_as_percent_of_the_mean_size": 6.6, "mean_absolute_difference_in_changes_between_members_as_percent_of_their_mean_size": 59.1}, "LC-ωPBE-D3(BJ) against ωB97M-V": {"on_each_member's_sign": {"agree": 2, "disagree": 0}, "on_each_pair's_order": {"agree": 0, "disagree": 0, "too_close_to_tell": 1}, "mean_difference": -0.25, "mean_absolute_difference_as_percent_of_the_mean_size": 0.4, "mean_absolute_difference_in_changes_between_members_as_percent_of_their_mean_size": 20.5}, "CCSD(T) against ωB97M-V": {"on_each_member's_sign": {"agree": 2, "disagree": 0}, "on_each_pair's_order": {"agree": 1, "disagree": 0}, "mean_difference": 5.85, "mean_absolute_difference_as_percent_of_the_mean_size": 5.6, "mean_absolute_difference_in_changes_between_members_as_percent_of_their_mean_size": 15.9}, "ωB97M-V in C-PCM against ωB97M-V": {"on_each_member's_sign": {"agree": 2, "disagree": 0}, "on_each_pair's_order": {"agree": 0, "disagree": 0, "too_close_to_tell": 1}, "mean_difference": 3.45, "mean_absolute_difference_as_percent_of_the_mean_size": 3.3, "mean_absolute_difference_in_changes_between_members_as_percent_of_their_mean_size": 75.0}}}, {"quantity": "the free energy of the whole reaction with the neutral reagent, between separate molecules with no explicit water at 25 °C, in kJ/mol", "methods_and_checks": ["Each cluster is a free molecule, whose name gives the bond that breaks after a dash, or as atoms 1 and 2 of its SMILES, and one step's rate isn't a film's etch rate. The functionals' values are def2-TZVPD single points by PySCF 2.15.1, in SMD water unless another continuum is named, on B3LYP-D4's structures, which a learned potential proposed, and with B3LYP-D4's vibrations. Any CCSD(T) is Psi4 1.11's DLPNO, with MP2's correction to the basis limit and ωB97M-V's solvation. The separate reactants are the cluster alone, and the etchant with its waters, each at 1 mol/L but for water, which is pure.", "Against eight measured equilibria, ωB97M-V's net reactions are 28 kJ/mol (109%) too favourable for the four in which HF replaces a borate's OH, and 6 (47%) off on average for the rest."], "members": [{"member": "SiH(SiH₃)₂–H", "ωB97M-V": -57.9, "PBE0-D3(BJ)": -56.0, "r²SCAN-D4": -60.9, "LC-ωPBE-D3(BJ)": -55.1, "CCSD(T)": -57.4, "ωB97M-V in C-PCM": -59.0}, {"member": "Si(SiH₃)₃–H", "ωB97M-V": -56.3, "PBE0-D3(BJ)": -54.5, "r²SCAN-D4": -59.1, "LC-ωPBE-D3(BJ)": -53.4, "CCSD(T)": -55.5, "ωB97M-V in C-PCM": -57.4}], "agreement": {"margin": 4.0, "all methods": {"on_each_member's_sign": {"agree": 2, "disagree": 0}, "on_each_pair's_order": {"agree": 0, "disagree": 0, "too_close_to_tell": 1}}, "PBE0-D3(BJ) against ωB97M-V": {"on_each_member's_sign": {"agree": 2, "disagree": 0}, "on_each_pair's_order": {"agree": 0, "disagree": 0, "too_close_to_tell": 1}, "mean_difference": 1.85, "mean_absolute_difference_as_percent_of_the_mean_size": 3.2, "mean_absolute_difference_in_changes_between_members_as_percent_of_their_mean_size": null}, "r²SCAN-D4 against ωB97M-V": {"on_each_member's_sign": {"agree": 2, "disagree": 0}, "on_each_pair's_order": {"agree": 0, "disagree": 0, "too_close_to_tell": 1}, "mean_difference": -2.9, "mean_absolute_difference_as_percent_of_the_mean_size": 5.1, "mean_absolute_difference_in_changes_between_members_as_percent_of_their_mean_size": null}, "LC-ωPBE-D3(BJ) against ωB97M-V": {"on_each_member's_sign": {"agree": 2, "disagree": 0}, "on_each_pair's_order": {"agree": 0, "disagree": 0, "too_close_to_tell": 1}, "mean_difference": 2.85, "mean_absolute_difference_as_percent_of_the_mean_size": 5.0, "mean_absolute_difference_in_changes_between_members_as_percent_of_their_mean_size": null}, "CCSD(T) against ωB97M-V": {"on_each_member's_sign": {"agree": 2, "disagree": 0}, "on_each_pair's_order": {"agree": 0, "disagree": 0, "too_close_to_tell": 1}, "mean_difference": 0.65, "mean_absolute_difference_as_percent_of_the_mean_size": 1.1, "mean_absolute_difference_in_changes_between_members_as_percent_of_their_mean_size": null}, "ωB97M-V in C-PCM against ωB97M-V": {"on_each_member's_sign": {"agree": 2, "disagree": 0}, "on_each_pair's_order": {"agree": 0, "disagree": 0, "too_close_to_tell": 1}, "mean_difference": -1.1, "mean_absolute_difference_as_percent_of_the_mean_size": 1.9, "mean_absolute_difference_in_changes_between_members_as_percent_of_their_mean_size": null}}}]}